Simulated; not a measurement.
{"formula": "C6H14N4O8S2", "space_group": "Cc", "property": "band gap", "method": {"name": "HSE06, without phonons or spin–orbit coupling, but for the values that name the coupling", "program": "dft", "known_error": "In our tests on crystals of molecules or rare-gas atoms, HSE06's gap was 2 to 4.6 eV narrower than our G₀W₀'s and 3.8 narrower than one measured band gap, though 0.3 above one edge of absorption."}, "notes": ["Coordinates of k are in the reciprocal axes of the conventional cell."], "values": {"band_gap_eV": 4.65, "gap_type": "direct", "valence_top_at": "zone-boundary point k = (0, 1, 0)", "conduction_bottom_at": "zone-boundary point k = (0, 1, 0)", "least_direct_gap_eV": 4.65, "band_gap_with_spin_orbit_eV": 4.65}, "structure": {"cell": {"a": 9.184, "b": 17.846, "c": 7.258, "beta": 104.81}, "sites": [["C", "4a", 0, 0.0293, 0], ["C", "4a", 0.0112, 0.1609, 0.916], ["C", "4a", 0.0783, 0.0918, 0.9582], ["C", "4a", 0.2828, 0.3898, 0.4643], ["C", "4a", 0.3501, 0.4594, 0.5046], ["C", "4a", 0.3618, 0.3295, 0.4177], ["H", "4a", -0.0028, 0.0822, 0.536], ["H", "4a", 0.0734, 0.2073, 0.8765], ["H", "4a", 0.0556, 0.37, 0.3367], ["H", "4a", 0.0894, 0.4319, 0.5188], ["H", "4a", 0.1167, 0.3398, 0.5662], ["H", "4a", 0.152, 0.0517, 0.4758], ["H", "4a", 0.1831, 0.2507, 0.3619], ["H", "4a", 0.2071, 0.3647, 0.9365], ["H", "4a", 0.2547, 0.0424, 0.8709], ["H", "4a", 0.2861, 0.133, 0.9483], ["H", "4a", 0.292, 0.0649, 0.1045], ["H", "4a", 0.285, 0.5054, 0.5391], ["H", "4a", 0.318, 0.2375, 0.2445], ["H", "4a", 0.3489, 0.2167, 0.4778], ["O", "4a", 0.005, 0.2074, 0.3478], ["O", "4a", 0.0357, 0.4828, 0.0905], ["O", "4a", 0.0588, 0.3871, 0.8571], ["O", "4a", 0.2368, 0.2622, 0.7273], ["O", "4a", 0.3162, 0.0622, 0.3516], ["O", "4a", 0.322, 0.3495, 0.989], ["O", "4a", 0.3776, 0.2169, 0.0355], ["O", "4a", 0.4434, 0.142, 0.6143], ["N", "4a", 0.0698, 0.0389, 0.542], ["N", "4a", 0.1268, 0.3817, 0.4721], ["N", "4a", 0.237, 0.0821, 0.9663], ["N", "4a", 0.2973, 0.2553, 0.3721], ["S", "4a", 0.3623, 0.2772, 0.8915], ["S", "4a", 0.4651, 0.0824, 0.4792]], "relaxed_in": "r²SCAN+rVV10", "starting_structure": "a measured one from the Crystallography Open Database"}, "ground_state": {"method": "r²SCAN+rVV10", "program": "dft", "energy_above_hull_meV_per_atom": 116, "band_gap_eV": 3.81, "magnetic_order": "none"}, "notes_on_the_results": {"notes": ["Spin–orbit coupling doesn't change the gap in r²SCAN on this structure, and so is taken not to change HSE06's."]}, "run_times": {"this_property": ["HSE06 single point with band energies (68 atoms, 12 k-points, bands at 3 k-points): 33 s on 16 vCPUs (AMD EPYC).", "r²SCAN single point, 2 runs (68 atoms): 22 s (20 k-points) and 62 s (80 k-points) on 16 vCPUs (Intel Xeon).", "r²SCAN single point with band energies, 2 runs (68 atoms, 20 k-points): 17 s (bands at 15 k-points) and 72 s (bands at 49 k-points) on 16 vCPUs.", "r²SCAN+SOC single point with band energies (68 atoms, 20 k-points, with a search for the band edges over many further k-points): 1.8 min on 16 vCPUs (AMD EPYC).", "Together these used 84 vCPU-minutes.", "Of these, the runs added for a study of the band edges with spin–orbit coupling (methods run: r²SCAN, r²SCAN+SOC) used 75 vCPU-minutes.", "A calculation may also rest on runs that weren't added for it."]}}